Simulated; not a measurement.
{"material": "BaHf₀.₅Ti₀.₅O₃/PbHfO₃ on BaHf₀.₅Ti₀.₅O₃(001)", "family": "junctions of perovskite oxides", "design": {"substrate": "BaHf0.5Ti0.5O3", "face": "001", "first": "BaHf0.5Ti0.5O3", "second": "PbHfO3"}, "junction": "BaHf₀.₅Ti₀.₅O₃/PbHfO₃ on BaHf₀.₅Ti₀.₅O₃(001)", "structure": "perovskite", "substrate": "BaHf₀.₅Ti₀.₅O₃", "face": "(001)", "method": {"program": "dft", "version": "0.2.0 for most permittivities and relaxations of superlattices", "settings": "PAW at 520 eV. Each layer is relaxed in r²SCAN as a strained bulk crystal. Its band edges are those of a dielectric-dependent hybrid, which is PBE0 with its share of exact exchange set once to the inverse of the layer's electronic permittivity in r²SCAN. r²SCAN adds the shifts from a finer k-mesh and from spin–orbit coupling. The potentials at the atoms of an r²SCAN superlattice line up the two layers, whose middles are held while the interfaces relax, and the barriers are the mean of its two interfaces'."}, "check_against_measurements": {"summary": "The barrier for holes was compared with five measured junctions (Schafranek et al., 2011; Treske et al., 2015; Baniecki et al., 2017; Kim et al., 2019; Hoffmann et al., 2026), which are too few for a verdict. Two of the five are photoemission values that their authors think 0.3 and 0.4 eV too small, and two more junctions were left out since laboratories disagree. Its mean error was 0.58 eV in a value, more than the measured values' mean size of 0.34 eV, and 0.43 eV in a change between two junctions, which beats predicting no change (0.73 eV) only through one of the five. Two barriers calculated as 1.1 eV were measured as 0.16 and 0.30 eV, and one calculated as −0.54 eV as 0.15 eV. HSE06, which hadn't been chosen beforehand, did better on the same five, with 0.37 eV in a value and 0.16 eV in a change. The barrier for electrons did worse than predicting no change, with a mean error of 1.2 eV on six junctions, whose values were derived from valence offsets and gaps, or from tunnelling fits that their authors call underestimates (Kim et al., 2017 and 2019; Cho et al., 2021). Alloys and the gaps are unchecked.", "properties": {"barrier for holes": {"bar": "missed, with too few cases, an error in a change of 0.43 eV, against a bar of 0.35 and 0.73 for predicting no change, and an error in a value of 0.58 eV, against a bar of 0.17", "least_change_taken_as_resolved": "0.75 eV"}}, "failed": {"barrier for electrons": "an error in a change of 0.83 eV, against a bar of 0.13 and 0.27 for predicting no change"}}, "warnings": "An alloy is one small ordered cell, the interfaces are undoped, and the atoms don't vibrate. Whether a layer could be grown, or would relax its strain, separate or take another structure, is untested. Each bulk layer keeps a centre of inversion, so a ferroelectric is calculated unpolarised. The superlattice's free planes can polarise. In five junctions with a titanate, barring their moves in the plane changed the r²SCAN line-up by up to 0.05 eV. Relaxed in the DFT code's r²SCAN, eleven alloys' lattice constants lay from 0.1% below to 0.8% above the interpolated ones, so an alloy's strains can be out by that much. Two B cations in equal amounts are in rock-salt order, whose gap may be far from a random alloy's. The layers share an AO plane at one interface and a BO₂ plane at the other, and the barriers are the mean of the two. Those planes leave no charge even where the cations' valences differ, so any electron gas is left out.", "definitions": "The barrier for electrons is the second layer's conduction edge less the first's, and that for holes is the first's valence edge less the second's. Of the four methods, the last is the result, and the only one that the check against measurements speaks of. The substrate only sets the lattice in the plane. Strain is positive under tension, against a lattice that in an alloy is interpolated linearly between calculated ones.", "barriers_from_the_first_layer_into_the_second_eV": {"r²SCAN": {"electrons": 0.791, "holes": -0.436}, "HSE06": {"electrons": 0.551, "holes": -0.715}, "dielectric-dependent hybrid": {"electrons": 0.504, "holes": -0.786}, "that hybrid with spin–orbit coupling": {"electrons": 0.14, "holes": -0.773}}, "calculated_alignment": "staggered (type II)", "layers": [{"material": "BaHf₀.₅Ti₀.₅O₃", "is_an_ordered_model_of_an_alloy": true, "strains_along_the_cell_vectors_in_the_plane_percent": [0.0, 0.0], "principal_strains_in_the_plane_percent": [0.0, 0.0], "strain_along_the_growth_percent": -0.14, "mean_bonds_A": {"Hf–O": 2.094, "Ti–O": 1.99}, "mean_B_O_B_angles_degrees": {"in the plane": 180.0, "across the plane": 180.0}, "electronic_permittivity_r2scan": 5.04, "share_of_exact_exchange": 0.198, "orbitals_of_the_edges_r2scan": {"valence": {"O 2p": 1.0}, "conduction": {"O 2p": 0.021, "Hf 5d": 0.252, "Ti 3d": 0.725}}, "gap_eV": {"r²SCAN": 2.891, "HSE06": 3.982, "dielectric-dependent hybrid": 4.246, "that hybrid with spin–orbit coupling": 4.217}, "structure_before_relaxing_A": {"symbols": ["O", "O", "O", "O", "O", "O", "O", "O", "O", "O", "O", "O", "Hf", "Ti", "Ti", "Hf", "Ba", "Ba", "Ba", "Ba"], "cell": [[5.778, 0.0, 0.0], [0.0, 5.778, 0.0], [0.0, 0.0, 8.171]], "positions": [[1.30005, 1.58895, -0.204283], [4.18905, 1.30005, 0.204283], [1.58895, 4.47795, -0.204283], [4.47795, 4.18905, 0.204283], [0.288888, 0.0, 2.04275], [2.600112, 2.889, 2.04275], [1.30005, 1.58895, 4.289783], [4.18905, 1.30005, 3.881217], [1.58895, 4.47795, 4.289783], [4.47795, 4.18905, 3.881217], [-0.288888, 0.0, 6.12825], [3.177888, 2.889, 6.12825], [0.0, 0.0, 0.0], [2.889, 2.889, 0.0], [0.0, 0.0, 4.0855], [2.889, 2.889, 4.0855], [2.889, 0.0, 2.04275], [0.0, 2.889, 2.04275], [2.889, 0.0, 6.12825], [0.0, 2.889, 6.12825]]}, "structure_after_relaxing_A": {"symbols": ["O", "O", "O", "O", "O", "O", "O", "O", "O", "O", "O", "O", "Hf", "Ti", "Ti", "Hf", "Ba", "Ba", "Ba", "Ba"], "cell": [[5.778, 0.0, 0.0], [0.0, 5.778, 0.0], [0.000315, 0.0, 8.159659]], "positions": [[1.48122, 1.480787, 8.159056], [4.297213, 1.480911, 0.000576], [1.481102, 4.297089, 8.159083], [4.297095, 4.297213, 0.000603], [0.000935, -1.6e-05, 2.092254], [2.888222, 2.888984, 1.987575], [1.40837, 1.408089, 4.080405], [4.370063, 1.408213, 4.079227], [1.408252, 4.369787, 4.080432], [4.369945, 4.369911, 4.079254], [5.77738, 1.6e-05, 6.067405], [2.890092, 2.889016, 6.172083], [0.0, 0.0, -0.0], [2.889, 2.889, -0.0], [0.000157, 0.0, 4.079829], [2.889157, 2.889, 4.079829], [2.889064, 1.9e-05, 2.039923], [9.3e-05, 2.889019, 2.039907], [2.889251, -1.9e-05, 6.119736], [0.000221, 2.888981, 6.119752]]}}, {"material": "PbHfO₃", "is_an_ordered_model_of_an_alloy": false, "strains_along_the_cell_vectors_in_the_plane_percent": [-0.62, -0.62], "principal_strains_in_the_plane_percent": [-0.62, -0.62], "strain_along_the_growth_percent": 0.5, "mean_bonds_A": {"Hf–O": 2.085}, "mean_B_O_B_angles_degrees": {"in the plane": 158.4, "across the plane": 160.3}, "electronic_permittivity_r2scan": 5.77, "share_of_exact_exchange": 0.173, "orbitals_of_the_edges_r2scan": {"valence": {"O 2p": 0.761, "Pb 6s": 0.23}, "conduction": {"O 2s": 0.153, "O 2p": 0.087, "Hf 5s": 0.009, "Hf 6s": 0.008, "Hf 5d": 0.049, "Pb 6p": 0.691}}, "gap_eV": {"r²SCAN": 3.245, "HSE06": 3.817, "dielectric-dependent hybrid": 3.965, "that hybrid with spin–orbit coupling": 3.584}, "structure_before_relaxing_A": {"symbols": ["O", "O", "O", "O", "O", "O", "O", "O", "O", "O", "O", "O", "Hf", "Hf", "Hf", "Hf", "Pb", "Pb", "Pb", "Pb"], "cell": [[5.778, 0.0, 0.0], [0.0, 5.778, 0.0], [0.0, 0.0, 8.252698]], "positions": [[1.30005, 1.58895, -0.206323], [4.18905, 1.30005, 0.206323], [1.58895, 4.47795, -0.206323], [4.47795, 4.18905, 0.206323], [0.288892, 0.0, 2.063175], [2.600108, 2.889, 2.063175], [1.30005, 1.58895, 4.332673], [4.18905, 1.30005, 3.920026], [1.58895, 4.47795, 4.332673], [4.47795, 4.18905, 3.920026], [-0.288892, 0.0, 6.189524], [3.177892, 2.889, 6.189524], [0.0, 0.0, 0.0], [2.889, 2.889, 0.0], [0.0, 0.0, 4.126349], [2.889, 2.889, 4.126349], [2.889, 0.0, 2.063175], [0.0, 2.889, 2.063175], [2.889, 0.0, 6.189524], [0.0, 2.889, 6.189524]]}, "structure_after_relaxing_A": {"symbols": ["O", "O", "O", "O", "O", "O", "O", "O", "O", "O", "O", "O", "Hf", "Hf", "Hf", "Hf", "Pb", "Pb", "Pb", "Pb"], "cell": [[5.778, 0.0, 0.0], [0.0, 5.778, 0.0], [0.0, 0.0, 8.263008]], "positions": [[1.239196, 1.648422, 8.001172], [4.128196, 1.240578, 0.261835], [1.649804, 4.537422, 8.001172], [4.538804, 4.129578, 0.261835], [0.355955, 0.039875, 2.065752], [2.533045, 2.928875, 2.065752], [1.239196, 1.648422, 4.393339], [4.128196, 1.240578, 3.869668], [1.649804, 4.537422, 4.393339], [4.538804, 4.129578, 3.869668], [5.422045, -0.039875, 6.197256], [3.244955, 2.849125, 6.197256], [0.0, -0.0, -0.0], [2.889, 2.889, -0.0], [0.0, 0.0, 4.131504], [2.889, 2.889, 4.131504], [2.905651, -0.074181, 2.065752], [-0.016651, 2.814819, 2.065752], [2.872349, 0.074181, 6.197256], [0.016651, 2.963181, 6.197256]]}}], "superlattice": {"thicknesses_A": {"BaHf₀.₅Ti₀.₅O₃": 22.4, "PbHfO₃": 26.9}, "atoms_held": [1, 3, 6, 8, 11, 14, 17, 20, 23, 26, 29, 31, 34, 36, 39, 42, 45, 48, 51, 53, 56, 59, 63, 66, 70, 73, 76, 79, 82, 85, 89, 92, 95, 98, 102, 105, 108, 111, 115, 118], "structure_before_relaxing_A": {"symbols": ["O", "O", "O", "O", "O", "O", "O", "O", "O", "O", "O", "O", "O", "O", "O", "O", "O", "O", "O", "O", "O", "O", "O", "O", "O", "O", "O", "O", "O", "O", "O", "O", "O", "Hf", "Hf", "Hf", "Ti", "Ti", "Ti", "Ti", "Ti", "Hf", "Hf", "Hf", "Ba", "Ba", "Ba", "Ba", "Ba", "Ba", "Ba", "Ba", "Ba", "Ba", "Ba", "O", "O", "O", "O", "O", "O", "O", "O", "O", "O", "O", "O", "O", "O", "O", "O", "O", "O", "O", "O", "O", "O", "O", "O", "O", "O", "O", "O", "O", "O", "O", "O", "O", "O", "O", "O", "O", "O", "O", "Hf", "Hf", "Hf", "Hf", "Hf", "Hf", "Hf", "Hf", "Hf", "Hf", "Hf", "Hf", "Hf", "Pb", "Pb", "Pb", "Pb", "Pb", "Pb", "Pb", "Pb", "Pb", "Pb", "Pb", "Pb", "Pb"], "cell": [[5.778, 0.0, 0.0], [0.0, 5.778, 0.0], [0.000866, 0.0, 49.293838]], "positions": [[1.481771, 1.480787, 49.293235], [1.48122, 1.480787, 8.159056], [1.481535, 1.480787, 16.318715], [4.297528, 1.480911, 8.160235], [4.297843, 1.480911, 16.319894], [1.481653, 4.297089, 49.293262], [1.481102, 4.297089, 8.159083], [1.481417, 4.297089, 16.318742], [4.29741, 4.297213, 8.160262], [4.297725, 4.297213, 16.319921], [0.000935, 5.777984, 2.092254], [0.00125, 5.777984, 10.251913], [0.001565, 5.777984, 18.411572], [2.888222, 2.888984, 1.987575], [2.888537, 2.888984, 10.147234], [2.888852, 2.888984, 18.306893], [1.40837, 1.408089, 4.080405], [1.408685, 1.408089, 12.240064], [1.409, 1.408089, 20.399723], [4.370063, 1.408213, 4.079227], [4.370378, 1.408213, 12.238886], [4.370693, 1.408213, 20.398545], [1.408252, 4.369787, 4.080432], [1.408567, 4.369787, 12.240091], [1.408882, 4.369787, 20.39975], [4.369945, 4.369911, 4.079254], [4.37026, 4.369911, 12.238913], [4.370575, 4.369911, 20.398572], [5.77738, 1.6e-05, 6.067405], [5.777695, 1.6e-05, 14.227064], [2.890092, 2.889016, 6.172083], [2.890407, 2.889016, 14.331742], [2.890722, 2.889016, 22.491401], [0.0, -0.0, 0.0], [0.000315, -0.0, 8.159659], [0.00063, -0.0, 16.319318], [2.889315, 2.889, 8.159659], [2.88963, 2.889, 16.319318], [0.000157, -0.0, 4.079829], [0.000472, -0.0, 12.239488], [0.000787, -0.0, 20.399147], [2.889157, 2.889, 4.079829], [2.889472, 2.889, 12.239488], [2.889787, 2.889, 20.399147], [2.889064, 1.9e-05, 2.039923], [2.889379, 1.9e-05, 10.199582], [2.889694, 1.9e-05, 18.359241], [9.3e-05, 2.889019, 2.039907], [0.000408, 2.889019, 10.199566], [0.000723, 2.889019, 18.359225], [2.889251, 5.777981, 6.119736], [2.889566, 5.777981, 14.279395], [0.000221, 2.888981, 6.119752], [0.000536, 2.888981, 14.279411], [0.000851, 2.888981, 22.43907], [1.240062, 1.648422, 24.242978], [1.240062, 1.648422, 32.505986], [1.240062, 1.648422, 40.768994], [4.129062, 1.240578, 24.766649], [4.129062, 1.240578, 33.029657], [4.129062, 1.240578, 41.292665], [4.128196, 1.240578, 0.261835], [1.65067, 4.537422, 24.242978], [1.65067, 4.537422, 32.505986], [1.65067, 4.537422, 40.768994], [4.53967, 4.129578, 24.766649], [4.53967, 4.129578, 33.029657], [4.53967, 4.129578, 41.292665], [4.538804, 4.129578, 0.261835], [0.356821, 0.039875, 26.570566], [0.356821, 0.039875, 34.833574], [0.356821, 0.039875, 43.096582], [2.533911, 2.928875, 26.570566], [2.533911, 2.928875, 34.833574], [2.533911, 2.928875, 43.096582], [1.240062, 1.648422, 28.898153], [1.240062, 1.648422, 37.161161], [1.240062, 1.648422, 45.424169], [4.129062, 1.240578, 28.374482], [4.129062, 1.240578, 36.63749], [4.129062, 1.240578, 44.900498], [1.65067, 4.537422, 28.898153], [1.65067, 4.537422, 37.161161], [1.65067, 4.537422, 45.424169], [4.53967, 4.129578, 28.374482], [4.53967, 4.129578, 36.63749], [4.53967, 4.129578, 44.900498], [5.422911, 5.738125, 22.439062], [5.422911, 5.738125, 30.70207], [5.422911, 5.738125, 38.965078], [5.422911, 5.738125, 47.228086], [3.245821, 2.849125, 30.70207], [3.245821, 2.849125, 38.965078], [3.245821, 2.849125, 47.228086], [0.000866, -0.0, 24.504814], [0.000866, -0.0, 32.767822], [0.000866, -0.0, 41.03083], [2.889866, 2.889, 24.504814], [2.889866, 2.889, 32.767822], [2.889866, 2.889, 41.03083], [2.889, 2.889, 0.0], [0.000866, -0.0, 28.636318], [0.000866, -0.0, 36.899326], [0.000866, -0.0, 45.162334], [2.889866, 2.889, 28.636318], [2.889866, 2.889, 36.899326], [2.889866, 2.889, 45.162334], [2.906517, 5.703819, 26.570566], [2.906517, 5.703819, 34.833574], [2.906517, 5.703819, 43.096582], [5.762215, 2.814819, 26.570566], [5.762215, 2.814819, 34.833574], [5.762215, 2.814819, 43.096582], [2.873215, 0.074181, 22.439062], [2.873215, 0.074181, 30.70207], [2.873215, 0.074181, 38.965078], [2.873215, 0.074181, 47.228086], [0.017517, 2.963181, 30.70207], [0.017517, 2.963181, 38.965078], [0.017517, 2.963181, 47.228086]]}, "structure_after_relaxing_A": {"symbols": ["O", "O", "O", "O", "O", "O", "O", "O", "O", "O", "O", "O", "O", "O", "O", "O", "O", "O", "O", "O", "O", "O", "O", "O", "O", "O", "O", "O", "O", "O", "O", "O", "O", "Hf", "Hf", "Hf", "Ti", "Ti", "Ti", "Ti", "Ti", "Hf", "Hf", "Hf", "Ba", "Ba", "Ba", "Ba", "Ba", "Ba", "Ba", "Ba", "Ba", "Ba", "Ba", "O", "O", "O", "O", "O", "O", "O", "O", "O", "O", "O", "O", "O", "O", "O", "O", "O", "O", "O", "O", "O", "O", "O", "O", "O", "O", "O", "O", "O", "O", "O", "O", "O", "O", "O", "O", "O", "O", "O", "Hf", "Hf", "Hf", "Hf", "Hf", "Hf", "Hf", "Hf", "Hf", "Hf", "Hf", "Hf", "Hf", "Pb", "Pb", "Pb", "Pb", "Pb", "Pb", "Pb", "Pb", "Pb", "Pb", "Pb", "Pb", "Pb"], "cell": [[5.778, 0.0, 0.0], [0.0, 5.778, 0.0], [0.000866, 0.0, 49.293838]], "positions": [[1.309927, 1.584332, 49.186289], [1.48122, 1.480787, 8.159056], [1.478031, 1.480769, 16.302866], [4.297528, 1.480911, 8.160235], [4.296868, 1.481512, 16.31984], [1.576514, 4.47633, 49.184648], [1.481102, 4.297089, 8.159083], [1.478188, 4.297369, 16.303058], [4.29741, 4.297213, 8.160262], [4.294983, 4.298079, 16.318574], [0.055357, 5.783358, 2.113555], [0.00125, 5.777984, 10.251913], [0.016269, 5.775133, 18.401154], [2.822303, 2.895711, 2.054323], [2.888537, 2.888984, 10.147234], [2.857643, 2.887593, 18.287112], [1.416807, 1.394178, 4.131332], [1.408685, 1.408089, 12.240064], [1.376678, 1.403029, 20.392808], [4.375628, 1.417137, 4.088348], [4.370378, 1.408213, 12.238886], [4.338592, 1.394004, 20.330483], [1.39216, 4.358258, 4.13129], [1.408567, 4.369787, 12.240091], [1.375028, 4.359125, 20.412193], [4.357757, 4.377544, 4.08834], [4.37026, 4.369911, 12.238913], [4.350819, 4.360286, 20.339575], [5.764733, 0.000398, 6.081146], [5.777695, 1.6e-05, 14.227064], [2.89595, 2.889487, 6.197481], [2.890407, 2.889016, 14.331742], [2.99407, 2.728239, 22.427211], [-0.00792, 0.029804, -0.010197], [0.000315, 0.0, 8.159659], [0.001479, 0.004753, 16.309546], [2.889315, 2.889, 8.159659], [2.88386, 2.895629, 16.306955], [0.013111, -0.001833, 4.093261], [0.000472, 0.0, 12.239488], [0.034444, 0.029605, 20.377368], [2.888704, 2.887504, 4.115842], [2.889472, 2.889, 12.239488], [2.906293, 2.935814, 20.368599], [2.891251, -0.003442, 2.095549], [2.889379, 1.9e-05, 10.199582], [2.896975, 0.017093, 18.347967], [-0.001134, 2.88577, 2.095438], [0.000408, 2.889019, 10.199566], [-0.003746, 2.898315, 18.335173], [2.892701, 5.777038, 6.138271], [2.889566, 5.777981, 14.279395], [-0.000845, 2.888059, 6.138355], [0.000536, 2.888981, 14.279411], [0.033142, 2.938745, 22.383622], [1.269966, 1.604248, 24.424131], [1.240062, 1.648422, 32.505986], [1.282954, 1.603021, 40.762649], [4.10631, 1.1911, 24.574956], [4.129062, 1.240578, 33.029657], [4.127037, 1.232298, 41.242209], [4.164596, 1.279758, 0.093672], [1.597302, 4.469508, 24.297898], [1.65067, 4.537422, 32.505986], [1.607916, 4.491909, 40.762933], [4.554937, 4.093353, 24.616231], [4.53967, 4.129578, 33.029657], [4.541846, 4.121777, 41.242355], [4.501407, 4.169536, 0.091894], [0.187918, -0.150012, 26.565973], [0.356821, 0.039875, 34.833574], [0.250556, -0.123192, 43.086334], [2.713975, 2.759832, 26.579539], [2.533911, 2.928875, 34.833574], [2.64088, 2.766737, 43.08291], [1.275778, 1.605654, 28.87158], [1.240062, 1.648422, 37.161161], [1.272435, 1.617836, 45.364624], [4.098111, 1.192582, 28.443805], [4.129062, 1.240578, 36.63749], [4.089419, 1.18554, 44.98164], [1.617637, 4.493866, 28.873805], [1.65067, 4.537422, 37.161161], [1.619532, 4.505594, 45.366885], [4.575484, 4.08143, 28.466264], [4.53967, 4.129578, 36.63749], [4.580547, 4.0766, 44.984843], [5.576868, 5.802955, 22.370873], [5.423736, 5.695124, 30.706682], [5.422911, 5.738125, 38.965078], [5.475867, 5.666687, 47.208386], [3.249961, 2.794377, 30.71006], [3.245821, 2.849125, 38.965078], [3.20012, 2.771498, 47.194395], [0.046407, 0.020091, 24.481713], [0.000866, 0.0, 32.767822], [-0.00039, 0.031168, 41.008189], [2.874699, 2.92953, 24.511409], [2.889866, 2.889, 32.767822], [2.891923, 2.91987, 41.006319], [2.892528, 2.919271, -0.037079], [-0.002275, 0.036136, 28.651314], [0.000866, 0.0, 36.899326], [0.027023, 0.052014, 45.150576], [2.896939, 2.926777, 28.660541], [2.889866, 2.889, 36.899326], [2.86533, 2.939922, 45.142518], [2.925962, 6.01794, 26.532296], [2.906517, 5.703819, 34.833574], [2.924871, 5.98204, 43.090805], [5.750401, 3.118861, 26.555335], [5.762215, 2.814819, 34.833574], [5.746458, 3.096406, 43.091751], [3.094996, 0.195792, 22.363664], [2.884344, 0.15265, 30.692522], [2.873215, 0.074181, 38.965078], [2.965558, 0.231869, 47.218001], [0.009128, 3.041379, 30.69184], [0.017517, 2.963181, 38.965078], [-0.069551, 3.126108, 47.218883]]}}, "run_times": ["r²SCAN relaxation of a strained layer in the DFT code, 4 runs (20 atoms): 50 to 107 s each on 16 vCPUs (AMD EPYC, Intel Xeon).", "r²SCAN bands and permittivity of a strained layer in the DFT code, 2 runs (20 atoms): 69 to 270 s each on 16 vCPUs (AMD EPYC, Intel Xeon).", "r²SCAN, HSE06, dielectric-dependent hybrid and spin–orbit levels of a strained layer in the DFT code, 2 runs (20 atoms): 243 to 380 s each on 16 vCPUs (Intel Xeon).", "r²SCAN relaxation of the superlattice (120 atoms): 797 s on 16 vCPUs (Intel Xeon)."]}